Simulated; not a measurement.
{"formula": "Rb4La3PuO8", "space_group": "R-3m", "property": "electric field gradients and quadrupole couplings", "method": {"name": "r²SCAN+U (U = 1 eV on Pu)", "program": "dft", "known_error": "In our tests on 74 crystals, none a known magnet or with a U, 83 quadrupole couplings lay typically 10% from the measured ones, but small ones can be far off, and in four salts with nearly degenerate d orbitals Fe's Mössbauer splittings were mostly 1.6 to 3 times too large."}, "notes": ["The gradients are for atoms at rest. Vzz is the tensor's principal value of largest size. A coupling is the size of eQVzz/h, for the isotope's tabulated quadrupole moment Q (Stone, IAEA, INDC(NDS)-0833, 2021). A site's number counts its element's sites in the structure's order.", "Spin–orbit coupling is left out, which can move the gradients at and beside Pu. In our tests it moved some heavy elements' by next to nothing, and Bi's in Bi₂Se₃ by over half.", "The gradients are those of the magnetic state, whose order, uneven filling of the orbitals or slight distortion can give a site a gradient or an asymmetry that the structure's symmetry forbids. Where it makes a site's atoms differ, the largest is given. An NQR line leaves out the hyperfine field of that order, which would split it.", "The remaining notes are on the crystal's structure and ground state.", "With spin–orbit coupling a gap in r²SCAN+U is usually too narrow, so it needn't be nearer the real one than the gap without.", "r²SCAN+U can choose the wrong magnetic order, or give one to a crystal that really has none."], "caution": "The crystal's structure or ground state is in some doubt; see the notes after the results.", "structure": {"cell": {"a": 7.423, "c": 19.59}, "sites": [["Rb", "3a", 0, 0, 0], ["Rb", "9e", 0.5, 0, 0], ["La", "9d", 0.5, 0, 0.5], ["Pu", "3b", 0, 0, 0.5], ["O", "6c", 0, 0, 0.2275], ["O", "18h", 0.1639, 0.8361, 0.5606]], "relaxed_in": "r²SCAN+U (U = 1 eV on Pu)", "starting_structure": "a calculated one from the Alexandria database"}, "values": {"sites": {"Rb1": {"Vzz_1e21_V_per_m2": -7.62, "asymmetry": 0.01, "isotope": "87Rb", "quadrupole_coupling_size_MHz": 24.6, "highest_NQR_line_MHz": 12.3}, "Rb2": {"Vzz_1e21_V_per_m2": -9.0, "asymmetry": 0.1, "isotope": "87Rb", "quadrupole_coupling_size_MHz": 29.1, "highest_NQR_line_MHz": 14.6}, "La": {"Vzz_1e21_V_per_m2": 20.1, "asymmetry": 0.08, "Vzz_axis": "along c", "isotope": "139La", "quadrupole_coupling_size_MHz": 100, "highest_NQR_line_MHz": 21.4}, "Pu": {"Vzz_1e21_V_per_m2": null}, "O1": {"Vzz_1e21_V_per_m2": 1.25, "asymmetry": 0.0, "isotope": "17O", "quadrupole_coupling_size_MHz": 0.772, "highest_NQR_line_MHz": 0.231}, "O2": {"Vzz_1e21_V_per_m2": 1.23, "asymmetry": 0.55, "isotope": "17O", "quadrupole_coupling_size_MHz": 0.762, "highest_NQR_line_MHz": 0.217}}}, "ground_state": {"method": "r²SCAN+U", "program": "dft", "energy_above_hull_meV_per_atom": 0, "magnetic_order": "ferromagnetic", "kind_of_order_is_decided_in_this_method": false}, "notes_on_the_results": {"notes": ["In 10²¹ V/m², Vzz comes out as +40.2 (asymmetry 0.10) at Pu. That isn't given as a value, since the f shell may be partly filled, and this calculation can't be relied on for which of its orbitals are filled.", "Among the atoms of La, Vzz lies along 3 different directions.", "The remaining notes are on the crystal's structure and ground state.", "The ground state's moments on plutonium are the spins alone, without the orbital moments that spin–orbit coupling brings. The real moments on plutonium, and their order, may be quite different, or they may vanish.", "The magnetic order is undecided, since the lowest states are too close to rank with confidence. The spins lie 7.4 Å or more apart and hardly couple, so they would be paramagnetic at all but the lowest temperatures.", "The electrons with a U may settle in several states, and this is the lowest that a search found in this cell."]}, "run_times": {"this_property": ["r²SCAN+U single point with electric field gradients (16 atoms, 128 k-points, spin-polarised): 33 s on 16 vCPUs (Intel Xeon)."]}}